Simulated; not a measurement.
{"formula": "Sr3In2Ge", "space_group": "Cmcm", "property": "plasma frequency and Fermi velocity", "method": {"name": "r²SCAN", "program": "The DFT code and BoltzTraP2 26.3.1", "known_error": "In our tests on 28 metals, its plasma frequencies missed the measured ones by 13% in the median and were mostly too high, most of all in the magnets Fe and FeSn, at 1.7 and 2.6 times the measured."}, "notes": ["BoltzTraP2 interpolated the bands from 258 irreducible k-points. The sums over the Fermi surface are at 300 K, without spin–orbit coupling. The plasma frequency is Drude's, unscreened. All electrons are taken to have one mean free path λ, which isn't calculated. Correlations that make electrons heavier are left out."], "structure": {"cell": {"a": 4.738, "b": 12.307, "c": 13.867}, "sites": [["Sr", "4c", 0, 0.1457, 0.25], ["Sr", "8f", 0, 0.137, 0.5949], ["In", "8f", 0, 0.4264, 0.586], ["Ge", "4c", 0, 0.4358, 0.25]], "relaxed_in": "r²SCAN", "starting_structure": "a calculated one, made by putting other elements into a structure from the Materials Project or the Crystallography Open Database and relaxing it with the learned potential PET-OMat"}, "values": {"plasma_frequency_eV": 2.47, "rms_fermi_velocity_1e5_m_per_s": 4.39, "resistivity_times_mean_free_path_1e-16_ohm_m2": 37.5, "lowest_plasma_frequency_eV": 0.97, "highest_plasma_frequency_eV": 3.95, "resistivity_times_mean_free_path_along_best_axis_1e-16_ohm_m2": 15.1, "resistivity_times_mean_free_path_along_worst_axis_1e-16_ohm_m2": 167}, "ground_state": {"method": "r²SCAN", "program": "dft", "energy_above_hull_meV_per_atom": 18, "magnetic_order": "none"}, "notes_on_the_results": {"notes": ["The plasma frequency is 3.95 eV along a, 1.32 along c and 0.97 along b, with a root mean square of 2.47. On their own k-mesh, these sums have 0.41 states per eV and atom at the Fermi level.", "The resistivity times λ is 15.1 × 10⁻¹⁶ Ω m² along a, 126 along c and 167 along b, with a harmonic mean of 37.5."]}, "run_times": {"this_property": ["r²SCAN single point with band energies, 5 runs (12 atoms, 180 k-points): from 13 s (bands at 50 k-points) to 35 s (bands at 320 k-points) on 16 vCPUs (AMD EPYC), summing to 2.1 min.", "BoltzTraP2, band interpolation and Boltzmann transport, 3 runs (12 atoms): from 2 s (8 bands, 50 irreducible k-points) to 2 s (8 bands, 258 irreducible k-points) on 4 vCPUs (AMD EPYC), summing to 6 s.", "Together these used 34 vCPU-minutes."]}}